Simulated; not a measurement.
{"step": "CHCNH2* → CCNH2* + H*", "face": "Co(0001)", "about": "Part of a network of reactions for the thermal atomic layer deposition of Co on itself. The slab was cut from the crystal at rev-vdW-DF2's lattice (a = 2.478, c = 4.003 Å), and is 6.0 Å thick, with its lowest 50% of atoms held. It's a magnet in rev-vdW-DF2, with up to 1.7 μB on an atom, and the learned potentials that proposed its structures take no spin. In rev-vdW-DF2's tests of this slab with Cl, CO and an adatom, a finer k-mesh than the energies' moved an energy of adsorption by up to 0.02 eV (1.2%), a wider cell (where the site was the same) by 0.01 eV (0.7%), and more held layers by 0.02 eV (0.9%), where the percentages are of those energies' mean size. r²SCAN+rVV10 makes the clean slab a stronger magnet than rev-vdW-DF2 does (1.80 μB an atom against 1.67), and can stand apart on it: counted from CH₄ and H₂, it puts a C atom 0.67 eV higher, against at most 0.13 on the pure metals without spin.", "method": "Plane-wave PAW DFT in our DFT code. rev-vdW-DF2 made the structures and vibrations, from starts that learned potentials proposed, and r²SCAN+rVV10, optB88-vdW and RPBE are single points on those structures. optB88-vdW is close kin to rev-vdW-DF2, so their agreement shows little, and RPBE has no dispersion, so it binds large fragments too weakly. A star marks what is adsorbed. Each fragment is alone in its cell on a clean face, where a film that grows is crowded and rough. Energies are electronic, with no zero-point energy unless they say so. The slab is Co64, with its lowest 32 atoms held, in a cell of 0.85 nm² by 22.5 Å, with a dipole correction. Its k-mesh is 2×2 shifted for structures and 3×3 shifted for energies, which are extrapolated from a Gaussian smearing of 0.2 eV. Each energy had a search for lower electronic states. rev-vdW-DF2's also tested for a magnet, and the other methods have spin only where it found one. Wavenumbers are with the slab held still, so by the reduced mass the stretch of a bond to one of its atoms is too low, by up to about half where that atom is much the lighter. Reactants and products are each at their lowest found, and apart, from runs that aren't among those timed here. Free molecules and solids were relaxed in rev-vdW-DF2 too, in cells and meshes of their own, and each method has one cutoff for them and the slab. Atoms count as bonded within 1.22 times the sum of their covalent radii plus 0.1 Å, and hollows of different stacking aren't told apart.", "search": "The learned potential PET-MAD began 18 scans and 40 guesses with the bonds half made, and refined the lowest, which it also tried at 24 other places. Another learned potential climbed from 32 copies of the lowest tops. DFT tried 3 of the lowest paths, and a lower one may exist. Moves between sites and conformers are taken to be faster than the step. One calculator jumped between all these structures, which is the likely cause of any warning on its trajectory's energy.", "known_errors": ["Against 15 barriers of small molecules on Ru, Rh, Ir and NiAl, derived from measurements (three are those of functionals that match molecular beams, one of them RPBE), the mean absolute error was 0.41 eV (46% of the mean size) in rev-vdW-DF2, 0.50 (55%) in r²SCAN+rVV10, 0.35 (39%) in optB88-vdW and 0.16 (18%) in RPBE. On average rev-vdW-DF2 put the 7 from the gas 0.56 eV (77%) too low, the 5 splittings on the surface 0.29 eV (31%) too low and the 3 recombinations 0.28 eV (22%) too high. In rev-vdW-DF2, 29 differences between them of over 0.2 eV (0.87 on average) were 58% off, and 86% had the right sign. So rev-vdW-DF2 missed our pass mark (0.2 eV and 25%, with differences under 50% off and 85% right in sign). RPBE met it. Trends between faces are barely tested. No measured case had a halogen, a precursor or a large ligand, or was on Mo or a silicide.", "A random 162 steps were searched again on PET-MAD alone, about three times as hard and from another seed. In rev-vdW-DF2 its top was over 0.1 eV lower (about 14% of a typical barrier) in 24, and that much higher in 11. Only 10 of the lower ones were converged saddles that lead to the products, and those were at most 0.5 eV lower.", "As a test of the program alone, VASP made r²SCAN+rVV10 single points on the same structures for 1099 steps of smaller fragments without spin. Its barriers differed from our DFT code's by a mean 0.004 eV (0.6% of their mean size), and by at most 0.03."], "outcome": "The top is a saddle that was converged on DFT's forces, with a negative curvature along its mode. DFT relaxations from its two sides gave the structures before and after it. Those could stop at 0.05 eV/Å, so either may be a shelf and no true minimum.", "top_above_the_reactants_eV": {"rev-vdW-DF2": 0.89, "r²SCAN+rVV10": 1.16, "optB88-vdW": 0.93, "RPBE": 1.01, "range": "0.27 eV, 27% of their mean size (0.27 eV without RPBE)"}, "top_above_the_free_molecule_eV": {"rev-vdW-DF2": -2.24, "r²SCAN+rVV10": -2.13, "optB88-vdW": -2.05, "RPBE": -1.1, "range": "1.14 eV, 61% of their mean size (0.19 eV without RPBE)", "signs": "agree"}, "reaction_energy_eV": {"rev-vdW-DF2": 0.22, "r²SCAN+rVV10": 0.34, "optB88-vdW": 0.26, "RPBE": 0.32, "range": "0.12 eV, 42% of their mean size (0.12 eV without RPBE)", "signs": "agree"}, "rates": {"about": "By transition-state theory, at kT/h over the highest in free energy of the top and the two sides, with no tunnelling, diffusion or count of equivalent paths. Where two fragments meet, a constant is per site, and is to be multiplied by both coverages. The adsorbate's atoms vibrate harmonically on a rigid slab, with imaginary modes and those under 50 cm⁻¹ raised to that, which understates the entropy of what is loosely bound.", "°C": [200, 300, 400], "forward": {"rev-vdW-DF2_zero_point_change_to_the_top_eV": -0.14, "rev-vdW-DF2_prefactor_over_the_top_at_300_°C_per_s": "2.2e+13", "log10_rate_constant_per_s": {"rev-vdW-DF2": [5.2, 6.7, 7.8], "r²SCAN+rVV10": [2.4, 4.4, 5.8], "optB88-vdW": [4.8, 6.3, 7.4], "RPBE": [3.9, 5.6, 6.9], "range": [2.8, 2.3, 2.0], "range_without_RPBE": [2.8, 2.3, 2.0]}}, "backward": {"rev-vdW-DF2_zero_point_change_to_the_top_eV": -0.04, "rev-vdW-DF2_prefactor_over_the_top_at_300_°C_per_s": "2.3e+13", "log10_rate_constant_per_s": {"rev-vdW-DF2": [6.6, 7.8, 8.7], "r²SCAN+rVV10": [5.1, 6.6, 7.7], "optB88-vdW": [6.5, 7.8, 8.7], "RPBE": [6.3, 7.6, 8.6], "range": [1.5, 1.2, 1.0], "range_without_RPBE": [1.5, 1.2, 1.0]}}, "from_the_gas": {"about": "Of an ideal gas that is trapped at every collision, and then either leaves or takes this step, on 15 sites a nm².", "collisions_per_site_and_s_at_10_Pa": [13000.0, 11000.0, 11000.0], "log10_chance_per_collision": {"rev-vdW-DF2": [0.0, 0.0, 0.0], "r²SCAN+rVV10": [0.0, 0.0, 0.0], "optB88-vdW": [0.0, 0.0, 0.0], "RPBE": [0.0, 0.0, 0.0], "range": [0.0, 0.0, 0.0], "range_without_RPBE": [0.0, 0.0, 0.0]}}}, "in_rev-vdW-DF2": {"apart": {"CHCNH2*": "C to 3 Co (×2)", "CCNH2*": "C to 3 Co (×2)", "H*": "H to 3 Co"}, "along_the_path": {"before": {"eV_against_the_top_on_the_structures_mesh": -0.89, "parting_C1–H2_Å": 1.11, "bonded": "C to 3 Co (×2)"}, "top": {"eV_against_the_top_on_the_structures_mesh": 0.0, "parting_C1–H2_Å": 1.69, "bonded": "C to 3 Co (×2); H to 1 Co"}, "after": {"eV_against_the_top_on_the_structures_mesh": -0.68, "parting_C1–H2_Å": 2.98, "bonded": "C to 3 Co (×2); H to 3 Co"}}, "at_the_top": {"bonds_to_the_slab_Å": {"C1–Co(s)": [1.8, 1.89, 1.9], "H2–Co(s)": [1.53], "C3–Co(s)": [2.06, 2.19, 2.2]}, "own_bonds_Å": {"C1–C3": 1.4, "C3–N4": 1.35, "N4–H5": 1.01, "N4–H6": 1.02}, "bader_charge_e": -0.64, "bader_charges_e": {"C1": -0.52, "H2": -0.06, "C3": 0.23, "N4": -1.11, "H5": 0.41, "H6": 0.4}, "work_function_eV": {"clean": 5.21, "with_it": 4.15}, "d_band_centre_of_the_bonded_atoms_when_clean_eV": -1.39, "moment_of_the_cell_μB": {"clean": 106.89, "with_it": 104.29}, "largest_move_of_a_slab_atom_Å": 0.15, "wavenumbers_cm-1": "808i 66 120 178 242 312 329 352 404 525 644 1054 1131 1430 1576 1782 3445 3577", "structure_Å": "C1 0.00 0.00 1.12; H2 0.03 1.60 1.67; C3 0.01 -1.31 1.61; N4 0.02 -1.71 2.90; H5 -0.01 -2.70 3.12; H6 -0.07 -1.04 3.66; Co(s) -1.34 -0.70 -0.01; Co(s) 1.35 -0.70 -0.01; Co(s) 0.01 1.51 0.15; Co(s) 0.01 -2.74 0.13"}}, "notes": ["No barrier was sought between the gas and its adsorbed state."], "run_times": ["a search for a fragment's poses with the learned potential PET-MAD (70 atoms): 391 s on 16 vCPUs (Intel Xeon).", "a search for a step's saddles with the learned potential PET-MAD (70 atoms): 503 s on 16 vCPUs (AMD EPYC).", "rev-vdW-DF2 search for a saddle and its ends in our DFT code, with the learned potential PET-MAD choosing the steps (70 atoms): 923 s on 16 vCPUs (AMD EPYC).", "rev-vdW-DF2 relaxation of a slab in our DFT code (64 atoms): 82 s on 16 vCPUs (Intel Xeon).", "rev-vdW-DF2 single point on a slab in our DFT code, with a search for lower electronic states, 3 runs (64 to 70 atoms): 138 to 294 s each on 16 vCPUs (Intel Xeon).", "r²SCAN+rVV10 single point on a slab in our DFT code, with a search for lower electronic states, 2 runs (64 to 70 atoms): 241 to 430 s each on 16 vCPUs (AMD EPYC, Intel Xeon).", "optB88-vdW single point on a slab in our DFT code, with a search for lower electronic states, 2 runs (64 to 70 atoms): 180 to 277 s each on 16 vCPUs (AMD EPYC, Intel Xeon).", "RPBE single point on a slab in our DFT code, with a search for lower electronic states, 2 runs (64 to 70 atoms): 124 to 296 s each on 16 vCPUs (AMD EPYC, Intel Xeon).", "searches for saddles and their ends with a learned potential, and not DFT (70 atoms): 5 s on one shared H100.", "rev-vdW-DF2 force constants of an adsorbate by finite differences in our DFT code (70 atoms): 1,677 s on 16 vCPUs (Intel Xeon)."]}